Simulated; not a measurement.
{"series": "Loss of NHMe2 from Zn(NHMe2)Z2 as a neutral molecule, in the gas", "what_changes": "the ligand Z, which stays", "about": "These values are gathered from the members' own records, and the series may have further members that aren't given here. A pair of members is compared in the methods that have both. The methods disagree on it if two put it in opposite orders, each by more than any stated margin, and it's otherwise too close to tell if one is within that margin. Signs are counted likewise. A percentage is null where the mean size is within the margin. Agreement between methods doesn't show that they're right.", "quantities": [{"quantity": "the reaction's enthalpy at 298 K, in kJ/mol", "methods_and_checks": ["Single points, in Gaussian bases, on PBE0-D3(BJ) structures, with shared vibrational and spin–orbit terms. CCSD(T) is in a triple-zeta basis, with MP2's correction to quadruple zeta. A member may never have been made. The check that follows covers only the members that are marked as within it. On 25 measured binding enthalpies of neutral ligands (mostly CO on transition metals, and amines and ethers on group 13), ωB97M-V is off by a mean of 13 kJ/mol (12%), and misses the marks that were set beforehand."], "members": [{"member": "ZnMe2(NHMe2) (Z = Me)", "ωB97M-V": 37.8, "PBE0-D3(BJ)": 36.7, "r²SCAN-D4": 39.9, "ωB97M(2)": 40.1, "CCSD(T)": 45.2}, {"member": "ZnEt2(NHMe2) (Z = Et)", "ωB97M-V": 43.5, "PBE0-D3(BJ)": 41.4, "r²SCAN-D4": 44.5, "ωB97M(2)": 44.9, "CCSD(T)": 49.5}, {"member": "ZnCl2(NHMe2) (Z = Cl)", "ωB97M-V": 100.5, "PBE0-D3(BJ)": 100.6, "r²SCAN-D4": 104.1, "ωB97M(2)": 105.4, "CCSD(T)": 113.3}, {"member": "Zn(acac)2(NHMe2) (Z = acac, acetylacetonato)", "ωB97M-V": 53.8, "PBE0-D3(BJ)": 48.4, "r²SCAN-D4": 53.2, "ωB97M(2)": 54.0, "CCSD(T)": 61.8}], "agreement": {"margin": 4.0, "all methods": {"on_each_member's_sign": {"agree": 4, "disagree": 0}, "on_each_pair's_order": {"agree": 6, "disagree": 0}}, "PBE0-D3(BJ) against ωB97M-V": {"on_each_member's_sign": {"agree": 4, "disagree": 0}, "on_each_pair's_order": {"agree": 6, "disagree": 0}, "mean_difference": -2.12, "mean_absolute_difference_as_percent_of_the_mean_size": 3.7, "mean_absolute_difference_in_changes_between_members_as_percent_of_their_mean_size": 8.8}, "r²SCAN-D4 against ωB97M-V": {"on_each_member's_sign": {"agree": 4, "disagree": 0}, "on_each_pair's_order": {"agree": 6, "disagree": 0}, "mean_difference": 1.53, "mean_absolute_difference_as_percent_of_the_mean_size": 3.1, "mean_absolute_difference_in_changes_between_members_as_percent_of_their_mean_size": 6.9}, "ωB97M(2) against ωB97M-V": {"on_each_member's_sign": {"agree": 4, "disagree": 0}, "on_each_pair's_order": {"agree": 6, "disagree": 0}, "mean_difference": 2.2, "mean_absolute_difference_as_percent_of_the_mean_size": 3.7, "mean_absolute_difference_in_changes_between_members_as_percent_of_their_mean_size": 7.6}, "CCSD(T) against ωB97M-V": {"on_each_member's_sign": {"agree": 4, "disagree": 0}, "on_each_pair's_order": {"agree": 6, "disagree": 0}, "mean_difference": 8.55, "mean_absolute_difference_as_percent_of_the_mean_size": 14.5, "mean_absolute_difference_in_changes_between_members_as_percent_of_their_mean_size": 10.6}}}, {"quantity": "the length of the bond that breaks, in Å", "methods_and_checks": ["Relaxed in PBE0-D3(BJ), in the DFT code. On 33 measured gas-phase bond lengths, PBE0-D3(BJ) is off by a mean of 0.009 Å (0.5%), and passes the marks that were set beforehand."], "members": [{"member": "ZnMe2(NHMe2) (Z = Me)", "PBE0-D3(BJ)": 2.342}, {"member": "ZnEt2(NHMe2) (Z = Et)", "PBE0-D3(BJ)": 2.324}, {"member": "ZnCl2(NHMe2) (Z = Cl)", "PBE0-D3(BJ)": 2.097}, {"member": "Zn(acac)2(NHMe2) (Z = acac, acetylacetonato)", "PBE0-D3(BJ)": 2.112}]}]}